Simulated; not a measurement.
{"formula": "Nd2CuO4", "space_group": "I4/mmm", "property": "the electronic permittivity and Born charges in a chosen functional, on the same structure", "method": {"name": "the electrons' response, starting from the crystal as relaxed in r²SCAN+U (U = 3 eV on Cu)", "program": "our DFT code", "settings": {"functional": "hse06"}, "run_in": "HSE06", "as_run": ["Our DFT code calculated the response to a field by perturbation theory in HSE06, on the structure from r²SCAN+U, in its magnetic order and averaged over that order's domains."], "by_quantity": ["birefringence: HSE06, on the structure from r²SCAN+U, of the electrons alone, at long wavelengths; in size", "electronic permittivity: HSE06, on the structure from r²SCAN+U", "refractive index: HSE06, on the structure from r²SCAN+U, of the electrons alone, at long wavelengths"], "in_general": "Perturbation theory in the chosen functional, with no U, gives the electrons' response to a uniform field, with local fields and exchange and correlation. The structure and magnetic order stay the ground state's, so a difference between functionals is the electrons' alone. Against about 20 crystals' measurements, the mean permittivity in PBEsol was typically 10% high, in r²SCAN 4% high and in HSE06 2% off, more at narrow gaps. Our DFT code, or in a repeat VASP, gives the permittivity and the Born charges, and our own scripts impose the crystal's symmetry and the charges' sum rule, and take square roots for the indices.", "caveats": ["Our PAW files hold the 4f electrons of Nd in the core, as those of a trivalent ion, so its 4f moments and levels are left out unless a method treats that shell by name."]}, "values": {"electronic_permittivity_in_HSE06": 4.72, "refractive_index_in_HSE06": 2.172, "birefringence_in_HSE06": 0.272}, "structure": {"cell": {"a": 3.957, "c": 12.247}, "sites": [["Nd", "4e", 0, 0, 0.351], ["Cu", "2a", 0, 0, 0], ["O", "4c", 0, 0.5, 0], ["O", "4d", 0, 0.5, 0.25]], "relaxed_in": "r²SCAN+U (U = 3 eV on Cu)", "starting_structure": "a measured one from the Crystallography Open Database"}, "notes_on_the_results": {"notes": ["Our DFT code calculated the response to a field by perturbation theory in HSE06, on the structure from r²SCAN+U, in its magnetic order and averaged over that order's domains.", "Electronic permittivity ε∞, with the ions held: 5.10 in the plane of a and b and 3.95 along c, with a mean of 4.72. Well below the gap and above the vibrations, the mean gives a refractive index of 2.172, and the birefringence is 0.272, with the lower index for a field along c.", "Born charges in e, as means over directions: Nd +3.95, Cu +2.04 (principal values +0.68, +2.72 and +2.72), O1 −2.38 (principal values −3.02, −2.17 and −1.94), O2 −2.59 (principal values −2.76, −2.76 and −2.26)."]}, "run_times": {"this_calculation": ["Our DFT code, HSE06 single point (14 atoms, 48 k-points, spin-polarised): 3.4 min on 16 vCPUs (Intel Xeon).", "Our DFT code, HSE06 DFPT permittivity and Born charges with their ground state (14 atoms, 48 k-points, spin-polarised): 16 min on 32 vCPUs (Intel Xeon).", "Together these used 9.7 vCPU-hours."]}}